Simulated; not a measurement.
{"formula": "NiP2S6", "space_group": "C2", "property": "one free layer's structure and bands, and the energy to peel it off the crystal", "method": {"name": "r²SCAN+rVV10, with HSE06 for the gap that is marked so", "program": "dft", "known_error": "In our tests its exfoliation energies lay within the wide scatter of measurements for three crystals and 35% under the one measurement for a fourth, the gaps of 11 monolayers were on average a fifth narrower than tunnelling spectra give on a substrate (which itself narrows them), and the ionisation energies of three dichalcogenides were within 0.15 eV of the usual values on a substrate, so that with the narrow gaps their affinities came out 0.4 to 0.6 eV too large, while wide-gap BN's ionisation energy was 1.5 eV too small. Those tests were all without HSE06."}, "notes": ["The layer's values leave out spin–orbit coupling.", "The shortest contact between the crystal's layers is S–S.", "The layer was relaxed with about 14 Å of vacuum between its images, keeping its symmetry, and wasn't tested for distortions or unstable vibrations. Its cell is converged to about 0.3% by its stress, with any steps made between relaxations in fixed cells.", "The space group and the ground state are the bulk crystal's, as are the sizes of the errors in the later notes, though their warnings about the method hold for the layer too."], "caution": "Some of these results are doubtful; see the notes after them.", "structure": {"free_layer": {"layer_group_in_its_standard_setting": "p312", "cell": {"a": 5.729, "b": 5.729, "gamma": 120.0}, "columns": ["element", "x", "y", "height_Å"], "atoms": [["Ni", 0.6667, 0.3333, 0.0], ["P", 0.0, 0.0, -1.069], ["P", 0.0, 0.0, 1.069], ["S", 0.3582, 0.0286, -1.528], ["S", 0.6704, 0.6418, -1.528], ["S", 0.9714, 0.3296, -1.528], ["S", 0.3582, 0.3296, 1.528], ["S", 0.6704, 0.0286, 1.528], ["S", 0.9714, 0.6418, 1.528]], "relaxed_in": "r²SCAN+rVV10"}, "bulk_crystal": {"cell": {"a": 5.728, "b": 9.926, "c": 6.596, "beta": 106.27}, "sites": [["Ni", "2a", 0, 0, 0], ["P", "4c", 0.0551, 0.3331, 0.1691], ["S", "4c", 0.2288, 0.1539, 0.2425], ["S", "4c", 0.2325, 0.8471, 0.24], ["S", "4c", 0.23, 0.9988, 0.7608]], "relaxed_in": "r²SCAN+rVV10", "starting_structure": "a calculated one from the Alexandria database"}}, "values": {"exfoliation_energy_meV_per_Å2": 17.7, "exfoliation_energy_meV_per_atom": 56, "layer_band_gap_eV": 0.58, "layer_gap_is_direct": false, "layer_least_direct_gap_eV": 0.75, "layer_valence_top_at": "K", "layer_conduction_bottom_at": "a point 0.5 of the way from Γ to K", "layer_band_gap_hse06_eV": 1.2, "layer_ionisation_energy_eV": 6.34, "layer_electron_affinity_eV": 5.76, "layer_magnetic_order": "none", "layer_thickness_between_outermost_nuclei_Å": 3.06, "layer_strain_when_freed_percent": 0.0, "layer_spacing_in_the_crystal_Å": 6.33, "shortest_contact_between_layers_Å": 3.7}, "ground_state": {"method": "r²SCAN+rVV10", "program": "dft", "energy_above_hull_meV_per_atom": 104, "magnetic_order": "none"}, "notes_on_the_results": {"notes": ["Where the edges lie is less sure than the gap, since other valleys may come close.", "In HSE06, by the DFT code, at the same positions and without spin–orbit coupling, the layer's gap is 1.20 eV, indirect by 0.20 eV. The crystal's gap in HSE06 is 0.99 eV.", "The remaining notes are on the crystal's structure and ground state.", "In r²SCAN+rVV10, a gap as narrow as this crystal's is often half the real one, or less."]}, "run_times": {"this_property": ["r²SCAN+rVV10 single point, 7 runs (9 atoms): from 11 s (36 k-points, cell with vacuum) to 20 s (6×6×6 k-mesh) on 4 vCPUs (AMD EPYC), summing to 1.9 min.", "r²SCAN+rVV10 single point, 2 runs (9 atoms, 6×6×6 k-mesh): 9 to 11 s each on 16 vCPUs (AMD EPYC).", "r²SCAN+rVV10 relaxation in a fixed cell, 2 runs (9 atoms, 36 k-points, cell with vacuum): 16 s (4 steps) and 18 s (5 steps) on 4 vCPUs (AMD EPYC).", "r²SCAN+rVV10 single point with band energies (9 atoms, 36 k-points, bands at 48 k-points, cell with vacuum): 10 s on 16 vCPUs (AMD EPYC).", "r²SCAN+rVV10 single point with band energies, 2 runs (9 atoms, 36 k-points, cell with vacuum): 23 s (bands at 11 k-points) and 30 s (bands at 23 k-points) on 4 vCPUs (Intel Xeon).", "HSE06 single point with band energies, 2 runs (9 atoms): 24 s (100 k-points, bands at 6 k-points) and 33 s (48 k-points, bands at 2 k-points) on 16 vCPUs (AMD EPYC).", "HSE06 single point (9 atoms, 100 k-points): 15 s on 16 vCPUs (AMD EPYC).", "Together these used 41 vCPU-minutes."]}}